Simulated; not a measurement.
{"formula": "Cs4AgSb2Cl12", "space_group": "R-3m", "property": "optical response and colour of a metal", "method": {"name": "r²SCAN+rVV10", "program": "dft", "known_error": "In our tests on 21 metals, its reflectance near 633 nm missed the measured one by 4 percentage points in the median, but by 19 to 28 in copper, TiN and AuAl₂, and in an earlier test by 38 in VN."}, "notes": ["The spectrum is that of independent particles, without local fields or spin–orbit coupling. The free electrons' damping isn't calculated, but taken as 0.1 eV. The transitions between bands are smeared by 0.1 eV, and their lifetimes, which would smooth peaks and dips, are left out.", "A reflectance is a flat surface's at normal incidence, and the colour is that of its mirror reflection in daylight. They and ε are means over polarisations. The film is free-standing and has that mean ε, and the sunlight is AM1.5G. The sphere is far smaller than the wavelength, and a value for a range is a mean over photon energy.", "The lowest plasmon is taken as the first energy at which ε₁ rises through zero with an ε₂ under 2, or under 5 if that zero is sharp. The strongest peak of energy loss can lie far higher."], "caution": "The crystal's structure or ground state is in some doubt; see the notes after the results.", "structure": {"cell": {"a": 7.41, "c": 36.246}, "sites": [["Cs", "6c", 0, 0, 0.1249], ["Cs", "6c", 0, 0, 0.3752], ["Ag", "3a", 0, 0, 0], ["Sb", "6c", 0, 0, 0.2473], ["Cl", "18h", 0.1617, 0.8383, 0.2083], ["Cl", "18h", 0.1647, 0.8353, 0.958]], "relaxed_in": "r²SCAN+rVV10", "starting_structure": "a guess, made by putting other elements into another crystal's structure, and relaxing or resizing it with learned potentials"}, "values": {"unscreened_plasma_energy_of_free_electrons_eV": 1.1, "least_unscreened_plasma_energy_over_polarisations_eV": 0.6, "polarisation_of_plasmon_and_onset": "across c", "lowest_plasmon_eV": 1.01, "interband_onset_eV": null, "width_of_clear_window_above_plasmon_eV": 2.13, "reflectance_percent": {"450 nm": 13, "550 nm": 10, "633 nm": 7, "650 nm": 6}, "permittivity_at_633_nm": {"ε1": 2.9, "ε2": 0.09}, "interband_ε2": {"0.5 eV": 7.4, "0.75 eV": 4.9, "1 eV": 0.46, "1.25 eV": 0.09, "1.5 eV": 0.78, "2 eV": 0.05, "3 eV": 0.43, "5 eV": 3.7}, "colour_CIELAB": {"L*": 37, "a*": -2, "b*": -9, "C*": 9}, "sunlight_absorbed_by_an_opaque_piece_percent": 86, "daylight_through_a_10_nm_film_percent": 97, "width_of_hyperbolic_range_eV": 0.0, "absorption_of_a_small_sphere_in_water_um2_per_um3": {"400 to 700 nm": 1.1, "700 to 1350 nm": 3.0}, "mean_interband_ε2_from_800_to_2500_nm": 2.3}, "ground_state": {"method": "r²SCAN+rVV10", "program": "dft", "energy_above_hull_meV_per_atom": 0, "magnetic_order": "none"}, "notes_on_the_results": {"notes": ["The free electrons' plasma energy is 1.10 eV (1.3 across c and 0.6 along c). The plasmon is given for light polarised across c, where the crystal conducts best. With the transitions between bands, the lowest plasmon lies at 1.01 eV, where that polarisation's ε₁ rises through zero and ε₂, with the free electrons' part, is 0.37. By axis, the lowest plasmons are: 1.01 eV across c and 1.01 eV (a zero at 0.14 eV is too damped) along c.", "Up to 8 eV, the mean ε₂ of the transitions between bands has 5 peaks, of which the lowest in energy and the most prominent are 1.0 at 1.6 eV, 3.7 at 5.0 eV, 2.7 at 6.4 eV and 3.1 at 7.7 eV. For light polarised across c, the ε₂ of the transitions between bands is already over 1 at 0.3 eV, the lowest energy that is looked at, so no onset is given. But it falls under 1 higher up. Counting only energies below 5 eV, it stays there longest from 0.90 eV, and that stretch ends at 3.14 eV. It stays under 1 from the plasmon up to 3.14 eV, which is a clear window of 2.13 eV.", "At 633 nm, depending on the polarisation, it reflects 8% across c and 4% along c, a contrast of 4 points.", "Between 0.5 and 5 eV, a small sphere of it in water absorbs with its most prominent peak at 0.84 eV, where its cross-section for each volume is 25 μm² per μm³ and ε is −2.1 + 2.0i for the polarisation that absorbs most. By 5 eV that cross-section has risen further, to 32. The sphere's plasmon needs ε₁ near −3.5 and a small ε₂.", "From 0.3 eV, the lowest energy that is looked at, to 0.74 eV, ε₁ is negative for one polarisation and positive for another. But to count as hyperbolic it has to be larger in size than ε₂ in both, and no such range is 0.05 eV wide. Within that stretch it comes nearest at 0.60 eV, where ε is −3.6 + 6.3i across c and 5.7 + 9.4i along c.", "The remaining notes are on the crystal's structure and ground state.", "The ground state's Fermi level lies about 0.2 eV below a gap of about 2.4 eV, with 1 hole between them for every 19 atoms.", "In our runs, under 1% of the halogen-rich crystals that began from a measured structure were metals without moments. So the real crystal may distort, split its valences or take moments, and have a gap, though HSE06 seldom opened one in such a metal's own structure."]}, "run_times": {"this_property": ["r²SCAN+rVV10 single point with independent-particle optics (19 atoms, 108 k-points, 239 bands, k·p interpolation between the k-points): 64 s on 16 vCPUs (Intel Xeon)."]}}